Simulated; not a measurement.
{"formula": "MgRhIn5", "space_group": "P4/mmm", "property": "relaxed structure and formation energy", "method": {"name": "r²SCAN", "program": "dft", "known_error": "On alloys and other crystals with few anions or none in our tests, it missed measured formation enthalpies by 0.05 eV per atom and volumes by 1.5% on average. Its competing phases and elements may have used any of our builds. Put on one zero, their energies agreed within 0.13 meV per atom in nine of ten, but about one magnetic run in fifty ended in another state."}, "notes": ["A learned potential took the relaxation's first steps, and DFT finished it. No distortion of lower symmetry was looked for, except any that an order of spins or orbitals brings, so the crystal may be unstable against one.", "The hull is built from a list of measured and predicted phases of these elements, in the same method. Most of those were relaxed by a learned potential and then loosely by DFT, which in a few left the potential's cell as it was.", "In our tests the cohesive energies of 22 transition metals missed by 0.4 eV per atom on average, and a compound carries its elements' errors in proportion.", "The states at the Fermi level are averaged over about 0.1 eV.", "A label such as In1 counts that element's sites, in the structure's order.", "The formation energy is relative to hcp Mg, fcc Rh and tetragonal In.", "Our list of phases has no other structure of this formula, so none was compared."], "structure": {"cell": {"a": 4.567, "c": 7.554}, "sites": [["Mg", "1a", 0, 0, 0], ["Rh", "1b", 0, 0, 0.5], ["In", "1c", 0.5, 0.5, 0], ["In", "4i", 0, 0.5, 0.2973]], "relaxed_in": "r²SCAN", "before_relaxation": {"source": "a calculated one from the Alexandria database", "space_group": "P4/mmm", "cell": {"a": 4.626, "c": 7.633}, "sites": [["Mg", "1a", 0, 0, 0], ["Rh", "1b", 0, 0, 0.5], ["In", "1c", 0.5, 0.5, 0], ["In", "4i", 0, 0.5, 0.297]]}}, "values": {"formation_energy_eV_per_atom": -0.211, "energy_above_hull_meV_per_atom": 60, "cohesive_energy_eV_per_atom": 2.95, "band_gap_eV": 0.0, "states_at_fermi_level_per_eV_per_atom": 0.38, "unenhanced_sommerfeld_coefficient_mJ_per_K2_per_mol_of_atoms": 0.89, "density_g_per_cm3": 7.39, "volume_Å3_per_atom": 22.51, "magnetic_order": "none", "dimensions_of_bonding": 3, "is_polar": false, "nearest_neighbours_Å": {"Rh–In": 2.75, "In–In": 3.06, "Mg–In": 3.2}, "neighbours": {"Mg": "12 In (8 at 3.20 and 4 at 3.23 Å) [cuboctahedron]", "Rh": "8 In at 2.75 Å [cube]", "In1": "8 In at 3.20 Å and 4 Mg at 3.23 Å [cuboctahedron]", "In2": "2 Rh at 2.75 Å (112° apart), 7 In (1 at 3.06, 2 at 3.20 and 4 at 3.23 Å) and 2 Mg at 3.20 Å"}, "shortest_distances_of_other_pairs_Å": {"Mg–Rh": 3.78}, "lowest_mixture_of_other_formulas": [{"formula": "RhIn3", "space_group": "P4_2/mnm", "share_of_atoms": 0.483, "formation_energy_eV_per_atom": -0.392, "structure_is_from": "the Materials Project"}, {"formula": "Mg2In5", "space_group": "P4/mbm", "share_of_atoms": 0.385, "formation_energy_eV_per_atom": -0.096, "structure_is_by_analogy": true}, {"formula": "Mg3Rh2In7", "space_group": "C2/c", "share_of_atoms": 0.132, "formation_energy_eV_per_atom": -0.333, "structure_is_by_analogy": true}], "energy_above_that_mixture_meV_per_atom": 60}, "notes_on_the_results": {"notes": ["No lower state came from starting with parallel or opposed spins."]}, "run_times": {"relaxation_and_ground_state": ["The learned potential PET-MAD, first guess at the structure, which DFT may not use (7 atoms): 10 s on 4 vCPUs (AMD EPYC).", "r²SCAN single point, 10 runs: from 6 s (7 atoms, 192 k-points, light settings) to 21 s (14 atoms, 96 k-points, spin-polarised, light settings) on 4 vCPUs, summing to 2.2 min.", "r²SCAN relaxation (7 atoms, 256 k-points, 4 steps): 12 s on 4 vCPUs (Intel Xeon).", "r²SCAN relaxation (7 atoms, 576 k-points, 5 steps): 10 s on 16 vCPUs (AMD EPYC).", "r²SCAN single point with band energies (7 atoms, 294 k-points, bands at 129 k-points): 14 s on 4 vCPUs (AMD EPYC).", "Together these used 14 vCPU-minutes."]}}